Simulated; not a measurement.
{"title": "On bare bixbyite Y₂O₃(111), one Y atom takes 2 tfac", "sort": "removal by an acid", "process": "A model of a step in thermal atomic layer etching. Materials and reagents are varied systematically, so this pair needn't be a known or workable etch.", "surface": "bare bixbyite Y₂O₃(111). The reacting atom is one of the top Y atoms, chosen for its low coordination. It starts with 5 O as neighbours.", "notation": "Each energy is that of its equation's right side less the left, so it's negative where energy is released. What isn't in square brackets is a gas. tfac is trifluoroacetylacetonate.", "series": [{"series": "On oxides, a metal atom takes 2 tfac", "what_changes": "the surface", "here": "bare bixbyite Y₂O₃(111)"}, {"series": "On the (111) face of a bixbyite oxide, a metal atom takes 2 tfac", "what_changes": "the compound", "here": "Y₂O₃"}, {"series": "On bare bixbyite Y₂O₃(111), one Y atom takes 2 of an anionic ligand", "what_changes": "the ligand", "here": "tfac"}, {"series": "On bare bixbyite Y₂O₃(111), one Y atom takes one tfac after another", "what_changes": "their number", "here": 2}], "method": {"slab": "The slab was cut from the bulk crystal, with 3 trilayers, of which the lowest is held. Its back is bare and relaxed. For this record DFT relaxed all but the 40 held atoms of the slab's 120 (Y₄₈O₇₂), in a periodic cell of 14.97 by 14.97 Å at 120° (1.94 nm²) that is 27.5 Å high.", "dft": "Plane-wave PAW DFT in our DFT code, with a cutoff of 570 eV (around which the plane waves fade out), the Γ point alone, Gaussian smearing of 0.02 eV and a dipole correction. Each gas is one molecule in a box, at the same cutoff. Structures were converged on r²SCAN+rVV10's own forces, to 0.03 eV/Å unless a doubt says otherwise, by our optimiser, in which a learned potential only chooses the next point. Each energy is then a single point with a search for lower electronic states, magnetic ones included. The values in HSE06-D3(BJ), rev-vdW-DF2, RPBE and ωB97M-V are such single points on r²SCAN+rVV10's structures, and not those methods' own minima or saddles. RPBE has no dispersion term, so can put a state that dispersion binds, as it does a large adsorbed molecule, far too high.", "search": "Each changed surface was searched with the potential PET-MAD-S 1.6, learned from r²SCAN without spin, with D3(BJ) added, in 432 to 480 relaxations from random starts, short hot dynamics, ligands placed anew, hops of anions and hops of protons. Only forms in which every ligand is whole and bonded to the reacting atom, and no other metal atom has moved by over 1.6 Å, were counted. Those counts include a deeper search, from new starts and with more moves of anions, for the surface with 1 tfac on its Y atom and 1 H on its O atoms and the surface with 2 tfac on its Y atom and 2 H on its O atoms. More starts were then made from these states' forms and their relatives' (with other ligands, or more or fewer, on this slab or a like one), and most were first relaxed and ranked with a second learned potential. Such a start led DFT to the given form of [the surface with 2 tfac on its Y atom and 2 H on its O atoms]. This record's counts and times leave out that ranking, and the starts that weren't kept. Molecules' shapes and spins were searched with the learned potential OrbMol-v2. DFT relaxed the lowest one or few of each, and its own lowest is given. A lower form may exist."}, "known_errors": ["This sort missed our check against whether acetylacetone etches oxide powders continuously, a little or not at all, which tests only an order. Over 9 cases, the energy of an atom's whole removal from one flat face in r²SCAN+rVV10 put 7 of 20 like pairs (35%) in the measured order, where the mark was 75% and chance gives 50%. So these energies alone don't tell which oxides an acid etches. No other acid was tested. Split afterwards, 4 of 6 pairs of one valence were right, but only 3 of the other 14. The likely reason is that these energies lack the entropy of the gas that is used up, and so favour a metal that takes more ligands.", "A search with twice the effort and another seed led DFT to a form of one of the changed surfaces over 0.1 eV lower in 11 of 46 repeated cases (by up to 1.33 eV). Those repeats were made without any deeper search. On halides, slabs with 1.5 to 2.1 times the atoms changed 12 cases' energies by 0.076 eV on average (2.1% of their mean size), and by at most 0.22. VASP, on the same structures and where it found the same total moments, changed 26 cases' energies by 0.035 eV on average (1.3% of their mean size), and by at most 0.18. A finer k-mesh changed 24 cases' energies by 0.007 eV on average (0.2% of their mean size), and by at most 0.08.", "With two or more ligands on the atom, one search alone can miss a far lower form. ", "Molecules and crystals passed our check of the changes between like cases, against measured or tabulated enthalpies, which include the vibrations that these energies lack. r²SCAN+rVV10's mean errors, with their shares of the enthalpies' mean size, were 0.17 eV (5%) for 19 sublimations of halides, 0.10 eV (9%) for 13 gaseous dimers and adducts, 0.31 eV (33%) for 9 gas reactions that each exchange two to four F for Cl (half of it from InF₃ alone) and 0.33 eV (35%) for 4 reactions that form gaseous acetylacetonates. In the first two groups its values mostly lie above the enthalpies. On r²SCAN+rVV10's structures the four shares were 4, 8, 50 and 52% in HSE06-D3(BJ); 11, 10, 39 and 46% in rev-vdW-DF2; 43, 42, 41 and 53% in RPBE; 4, 5, 35 and 24% in ωB97M-V.", "Energies are electronic ones, extrapolated to no smearing, with no zero-point, thermal or entropy terms and no spin–orbit coupling. They hold for this slab and coverage, and the slab's size wasn't varied for this case.", "These are differences between minima. No barrier was calculated, nor any decomposition of the ligands, and each gas is the one written molecule, though some would condense or form larger ones."], "values": [{"quantity": "energy to take up the last ligand from its acid", "definition": "[the surface with 1 tfac on its Y atom and 1 H on its O atoms] + Htfac → [the surface with 2 tfac on its Y atom and 2 H on its O atoms]", "eV": {"r²SCAN+rVV10": -2.58, "HSE06-D3(BJ)": -2.36, "rev-vdW-DF2": -2.23, "RPBE": -0.95, "ωB97M-V": -2.7}, "agreement": "The 4 methods with dispersion agree on the sign, and span 0.47 eV, or 18% of r²SCAN+rVV10's value. RPBE, without dispersion, has the same sign as r²SCAN+rVV10."}], "notes": ["In the search for the surface with 1 tfac on its Y atom and 1 H on its O atoms, the learned potential met a form 0.33 eV below its own lowest, in which a ligand was no longer bonded to the reacting atom, and which DFT didn't calculate. That form was passed over, so the state may be metastable.", "In the search for the surface with 2 tfac on its Y atom and 2 H on its O atoms, the learned potential met a form 0.78 eV below the given one, in which a ligand was no longer bonded to the reacting atom, and which DFT didn't calculate. That form was passed over, so the state may be metastable.", "With 2 tfac, 2 of the surface's own O have changed site. That state's energy includes this, on which the methods can differ much."], "states": {"about": "All of these are r²SCAN+rVV10's, unless a key names another method. An atom's number is its place in the cell, and a bonded neighbour is any atom within about 1.3 times the sum of the covalent radii. A slab's gap and edges are those of the whole thin slab at its k-points, surface states and underside included, so they aren't the material's own. The dipole is the whole cell's, and is positive where its positive end is on top. Numbers differ from state to state. Positions are those of the reacting atom, its ligands and their bonded neighbours, or of the atoms around a vacancy, with the vacuum along +z.", "each": [{"state": "the starting surface", "formula": "Y₄₈O₇₂", "bonded_neighbours_Å": {"Y106": "O115 2.18, O80 2.20, O111 2.24, O109 2.24, O88 2.40"}, "bonds_that_tie_it_to_the_surface_Å": {"Y106": [2.18, 2.2, 2.24, 2.24, 2.4]}, "bader_charges_e": {"Y106": 2.19}, "gap_eV": {"r²SCAN+rVV10": 3.51, "HSE06-D3(BJ)": 4.38}, "band_edges_from_the_vacuum_eV": {"r²SCAN+rVV10": {"highest_filled": -5.7, "lowest_empty": -2.19}, "HSE06-D3(BJ)": {"highest_filled": -6.37, "lowest_empty": -1.99}}, "dipole_e_Å": 0.0, "positions_Å": "O80 9.28 3.36 11.06; O88 9.46 0.75 12.39; Y106 9.36 3.00 13.22; O109 7.29 2.23 13.59; O111 9.39 5.20 13.59; O115 11.37 2.33 13.72"}, {"state": "the surface with 1 tfac on its Y atom and 1 H on its O atoms", "formula": "Y₄₈C₅H₅O₇₄F₃", "other_starts_relaxed_by_dft_lie_higher_by_eV": [0.0, 0.03, 0.15], "bonded_neighbours_Å": {"Y106": "O115 2.15, O80 2.23, O111 2.24, O109 2.25, O88 2.43, O130 2.65", "H135": "O118 0.96"}, "bonds_that_tie_it_to_the_surface_Å": {"Y106": [2.15, 2.23, 2.24, 2.25, 2.43]}, "ligands'_bonds_to_metal_atoms_Å": ["tfac: O121–Y97 2.51, O121–Y103 2.83, F124–Y97 2.59, O130–Y103 2.71, O130–Y106 2.65"], "rise_from_its_starting_place_Å": 0.03, "bader_charges_e": {"Y106": 2.21, "O121": -1.25, "O130": -1.26, "sum over the ligands": -0.92}, "gap_eV": {"r²SCAN+rVV10": 2.46, "HSE06-D3(BJ)": 3.54}, "dipole_e_Å": 0.43}, {"state": "the surface with 2 tfac on its Y atom and 2 H on its O atoms", "formula": "Y₄₈C₁₀H₁₀O₇₆F₆", "other_starts_relaxed_by_dft_lie_higher_by_eV": [0.36], "bonded_neighbours_Å": {"Y106": "O109 2.13, O80 2.19, O111 2.24, O88 2.30, O132 2.67, O146 2.72", "H121": "O119 0.96", "H122": "O115 0.96"}, "bonds_that_tie_it_to_the_surface_Å": {"Y106": [2.13, 2.19, 2.24, 2.3]}, "ligands'_bonds_to_metal_atoms_Å": ["tfac: O123–Y97 2.58, O123–Y103 2.65, F127–Y97 2.58, O132–Y106 2.67", "tfac: O137–Y98 2.45, O137–Y100 2.60, O137–Y105 2.72, O146–Y98 2.40, O146–Y103 2.82, O146–Y106 2.72"], "rise_from_its_starting_place_Å": 0.03, "bader_charges_e": {"Y106": 2.19, "O123": -1.26, "O132": -1.27, "O137": -1.31, "O146": -1.31, "sum over the ligands": -1.83}, "gap_eV": {"r²SCAN+rVV10": 1.59, "HSE06-D3(BJ)": 2.59}, "band_edges_from_the_vacuum_eV": {"r²SCAN+rVV10": {"highest_filled": -4.99, "lowest_empty": -3.39}, "HSE06-D3(BJ)": {"highest_filled": -5.64, "lowest_empty": -3.05}}, "dipole_e_Å": 0.75, "positions_Å": "O80 9.28 3.40 11.10; O88 9.60 0.89 12.42; Y97 9.68 -3.40 12.83; Y98 13.31 3.22 12.71; Y100 14.97 -0.19 13.13; Y103 11.44 -0.06 13.36; Y105 16.96 3.06 13.27; Y106 9.24 3.00 13.25; O109 7.27 2.24 13.52; O111 9.40 5.20 13.68; O115 11.12 8.72 14.38; O119 16.80 5.21 14.36; H121 16.77 5.31 15.32; H122 11.27 8.77 15.33; O123 9.80 -1.64 14.71; C124 8.75 -1.57 15.41; C125 8.09 -2.91 15.80; F126 6.76 -2.95 15.54; F127 8.64 -3.96 15.13; F128 8.24 -3.17 17.10; C129 8.09 -0.46 15.92; C130 8.56 0.89 15.84; C131 7.76 1.91 16.59; O132 9.59 1.23 15.21; H133 7.18 -0.63 16.47; H134 7.99 1.83 17.66; H135 6.69 1.74 16.47; H136 8.00 2.92 16.25; O137 14.69 2.07 14.38; C138 14.40 2.31 15.61; C139 15.58 2.03 16.55; F140 15.44 2.55 17.77; F141 15.79 0.73 16.66; F142 16.71 2.58 16.01; C143 13.23 2.79 16.15; C144 11.99 3.04 15.49; C145 10.98 3.85 16.22; O146 11.69 2.56 14.35; H147 13.27 3.06 17.20; H148 11.45 4.50 16.96; H149 10.39 4.44 15.52; H150 10.31 3.16 16.74"}, {"state": "Htfac", "formula": "C₅H₅O₂F₃", "bonded_neighbours_Å": {"H1": "O11 1.02"}, "bader_charges_e": {"H1": 0.65, "O11": -1.19}}]}, "run_times": ["r²SCAN+rVV10 relaxation in our DFT code, with the learned potential PET-MAD choosing the steps, 10 runs (120 to 150 atoms): 65 to 276 s each on 16 vCPUs (AMD EPYC, AMD EPYC 9755, Intel Xeon).", "r²SCAN+rVV10 single point in our DFT code, with a search for lower electronic states, 10 runs (120 to 150 atoms): 175 to 789 s each on 16 vCPUs (AMD EPYC, AMD EPYC 9755, Intel Xeon).", "search for low forms with the learned potential PET-MAD and D3(BJ), 6 runs (122 to 150 atoms): 1,463 to 3,627 s each on 16 vCPUs (AMD EPYC, Intel Xeon).", "search for low forms with the learned potential PET-MAD and D3(BJ) (120 atoms): 2,345 s on 32 vCPUs (AMD EPYC).", "rev-vdW-DF2 single point in our DFT code, with a search for lower electronic states, 3 runs (120 to 150 atoms): 75 to 223 s each on 16 vCPUs (AMD EPYC, AMD EPYC 9755, Intel Xeon).", "RPBE single point in our DFT code, with a search for lower electronic states, 3 runs (120 to 150 atoms): 46 to 139 s each on 16 vCPUs (AMD EPYC, AMD EPYC 9755).", "HSE06-D3(BJ) single point in our DFT code, with a search for lower electronic states (120 atoms): 18 s on one H200.", "ωB97M-V single point in our DFT code, with a search for lower electronic states (120 atoms): 44 s on one H200.", "HSE06-D3(BJ) single point in our DFT code, with a search for lower electronic states, 2 runs (135 to 150 atoms): 23 to 26 s each on one H100.", "ωB97M-V single point in our DFT code, with a search for lower electronic states, 2 runs (135 to 150 atoms): 62 to 68 s each on one H100.", "search for a molecule's low forms with the learned potential OrbMol-v2 (15 atoms): 101 s on 8 vCPUs (AMD EPYC).", "r²SCAN+rVV10 relaxation of a molecule in our DFT code, with the learned potential OrbMol-v2 choosing the steps (15 atoms): 47 s on 16 vCPUs (AMD EPYC).", "r²SCAN+rVV10 single point of a molecule in our DFT code, with a search for lower electronic states (15 atoms): 43 s on 16 vCPUs (AMD EPYC).", "rev-vdW-DF2 single point of a molecule in our DFT code, with a search for lower electronic states (15 atoms): 20 s on 16 vCPUs (AMD EPYC).", "RPBE single point of a molecule in our DFT code, with a search for lower electronic states (15 atoms): 10 s on 16 vCPUs (AMD EPYC).", "HSE06-D3(BJ) single point of a molecule in our DFT code, with a search for lower electronic states (15 atoms): 19 s on one H200.", "ωB97M-V single point of a molecule in our DFT code, with a search for lower electronic states (15 atoms): 22 s on one H200."]}